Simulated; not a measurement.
{"material": "amorphous As₃₄Ge₁₅Se₅₁", "nominal_atomic_percent": {"As": 34.0, "Ge": 15.0, "Se": 51.0}, "how_its_cells_were_made": "A learned potential (a NEP) cooled 6 melts of about 100 atoms (starting temperature 1200 K) at 0.7 K/ps, under 0.3 GPa, and another, PET-MAD, annealed them. VASP, in r²SCAN+rVV10 without spin, then relaxed each glass's atoms and volume at 0 K. The melts were cooled under a load, which was chosen to bring six trial glasses near their measured densities. So fast a quench leaves more disorder than a real glass has, and the composition may really crystallise or unmix.", "cell": "Number 3 of 6. One cell's values scatter about the glass's.", "atoms_in_the_cell": {"As": 34, "Ge": 15, "Se": 51}, "structure": {"method": "A learned potential's quench, last relaxed in r²SCAN+rVV10 by our DFT code.", "cubic_cell_side_angstrom": 14.35, "positions_angstrom": {"As": [[11.21, 12.47, 5.4], [0.33, 13.69, 6.83], [8.87, 11.66, 5.82], [7.35, 8.01, 3.49], [6.29, 8.14, 12.61], [12.7, 1.25, 13.06], [0.7, 1.89, 13.77], [9.12, 2.19, 4.81], [10.32, 4.0, 3.65], [1.34, 12.22, 5.07], [7.37, 5.0, 9.5], [7.84, 5.73, 4.46], [5.83, 5.13, 11.46], [2.2, 14.03, 3.59], [9.57, 10.81, 9.66], [8.07, 2.18, 12.96], [2.22, 12.96, 8.32], [7.81, 6.92, 6.67], [3.95, 8.72, 12.1], [2.86, 7.75, 9.2], [7.62, 4.6, 13.11], [14.29, 7.18, 7.23], [3.13, 1.05, 8.13], [13.82, 3.34, 7.2], [12.09, 11.18, 7.33], [1.01, 5.1, 8.17], [13.79, 0.47, 10.94], [13.97, 6.86, 13.62], [1.25, 8.64, 14.02], [2.58, 7.97, 2.33], [4.41, 1.91, 0.54], [7.28, 10.46, 12.67], [8.79, 4.42, 1.77], [11.49, 2.35, 2.15]], "Ge": [[6.55, 14.13, 7.55], [8.06, 2.1, 1.12], [12.05, 3.75, 10.24], [9.46, 5.9, 12.04], [4.47, 4.65, 2.85], [1.5, 4.97, 4.69], [9.55, 9.55, 13.13], [10.36, 2.87, 7.72], [4.97, 9.97, 0.84], [0.82, 7.89, 10.64], [0.32, 0.04, 1.0], [13.34, 7.18, 2.46], [5.68, 1.68, 12.76], [7.11, 13.57, 10.61], [10.1, 10.18, 2.71]], "Se": [[3.29, 11.85, 6.5], [4.38, 6.86, 3.6], [10.43, 2.05, 9.96], [7.83, 13.87, 5.6], [4.04, 9.71, 9.91], [6.13, 3.98, 4.42], [10.48, 9.45, 7.64], [4.6, 3.09, 11.16], [8.24, 11.41, 3.49], [7.01, 11.17, 0.59], [9.62, 7.32, 13.95], [10.8, 3.92, 0.47], [9.79, 7.91, 3.38], [13.24, 7.88, 9.26], [6.24, 12.16, 8.83], [9.78, 0.64, 1.9], [4.87, 4.3, 0.54], [5.56, 7.69, 0.47], [0.39, 9.76, 12.05], [1.86, 8.62, 7.22], [5.27, 13.79, 12.13], [12.09, 10.99, 3.72], [3.69, 10.76, 13.34], [7.36, 1.18, 9.28], [8.76, 6.94, 10.03], [3.75, 10.1, 2.89], [8.26, 3.38, 6.82], [11.0, 9.66, 11.28], [1.46, 1.52, 6.4], [6.09, 1.01, 1.96], [2.44, 3.46, 3.15], [14.25, 2.83, 10.41], [11.76, 4.85, 8.08], [2.1, 12.89, 1.42], [2.81, 4.82, 6.65], [6.74, 8.83, 5.71], [10.72, 10.73, 0.48], [0.98, 7.34, 4.15], [1.02, 5.88, 11.92], [11.17, 1.49, 6.0], [9.1, 12.93, 11.59], [14.33, 9.39, 1.56], [5.95, 6.14, 7.94], [1.54, 0.31, 12.11], [13.64, 4.15, 4.95], [12.74, 13.52, 14.3], [11.8, 5.33, 11.92], [0.35, 5.56, 1.12], [14.33, 0.62, 3.3], [10.93, 12.63, 8.94], [4.74, 0.82, 6.41]]}}, "density": {"method": "The volume that VASP's r²SCAN+rVV10 gave after the learned potential's quench.", "known_error": "It was about 4% under the measured density in 32 chalcogenide glasses and films.", "g_per_cm3": 4.31}, "thermal_conductivity": {"method": "Calculated by the harmonic theory of Allen and Feldman, in r²SCAN+rVV10 without spin, by our plane-wave PAW DFT code. That relaxed the cell's atoms again at its volume, to 0.003 eV/Å, and found its force constants by perturbation theory, at 300 eV and Γ. They were interpolated to 4×4×4 wavevectors, with the long-ranged forces of the Born charges. A mode's diffusivity sums its couplings to the others by the heat flux, and we gave that sum's delta function a Gaussian's standard deviation of 0.42 meV, which is four spacings of the lower half of the modes. The modes have Bose–Einstein statistics, and the structure is frozen at every temperature. Anharmonicity, the long free paths of sound waves, any electrons' heat and a film's interfaces are left out.", "known_error": "It usually reads low, and it failed its check on changes. For about 35 chalcogenide glasses and films at room temperature, it gave a median of about 0.75 of the measured value, and 0.6 to 1.15 for eight in ten. Most bulk selenides read about 0.7, as did Ge₂Sb₂Te₅, the best-measured film, while one laboratory's films and two Te-rich glasses mostly read high. It followed the changes among bulk Ge–Ga–Se glasses, but among like tellurides it did worse than assuming none. Other temperatures are unchecked, and many such glasses soften or crystallise below 600 K.", "at_300_k_w_per_m_k": 0.13, "along_x_y_and_z_at_300_k_w_per_m_k": [0.107, 0.101, 0.183], "by_temperature_w_per_m_k": {"100 K": 0.117, "150 K": 0.125, "200 K": 0.128, "250 K": 0.129, "300 K": 0.13, "400 K": 0.131, "500 K": 0.132, "600 K": 0.132}}, "dielectric_response": {"method": "Perturbation theory in r²SCAN+rVV10 by our DFT code, on one shifted k-point, with the ions' part from the harmonic modes at Γ. One soft mode can dominate that part in a cell.", "known_error": "These weren't checked against measurements, and defect levels in a quenched cell's gap can inflate them. In 99 chalcogenide cells the electronic constant was a median 6% above that of a method in VASP, and the static one 9%.", "electronic_dielectric_constant": 7.54, "static_dielectric_constant": 11.1, "mean_born_charges_e": {"As": 0.86, "Ge": 2.23, "Se": -1.23}}, "run_times": ["r²SCAN+rVV10 relaxation, perturbation theory with a field and Allen–Feldman sums in our DFT code (100 atoms): 1,020 s on 16 vCPUs (AMD EPYC)."]}